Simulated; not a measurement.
{"formula": "Nb7B6C3", "space_group": "Cmmm", "property": "phonon spectrum", "method": {"name": "harmonic phonons by finite displacements in r²SCAN", "program": "The DFT code for the forces and phonopy 4.13 for the interpolation, with our own scripts for the force constants and sums", "known_error": "In our tests on crystals that r²SCAN makes metals without moments, the entropy at 298 K was typically 2% from the measured one and at worst 13% too low (13 crystals), the highest optical frequency at Γ, without any longitudinal shift, typically 4% and at worst 14% (14), and the zone's boundary wasn't tested."}, "notes": ["The force constants are from frozen waves at 13 distinct wavevectors, on a superlattice that is at least 9 Å across.", "The electrons are smeared by 0.15 eV, which weakens any anomaly that comes from the Fermi surface.", "On a superlattice under 10 Å across the displacements may be off by 5% or more, since it has few of the long waves on which they rest.", "The sums over the modes are given whether or not the crystal survives to each temperature, and leave out anharmonicity, thermal expansion and the electrons' part.", "The k-points can move a metal's low modes far: in our tests a denser mesh raised one by half in one metal, and made a large imaginary one real in another.", "An instability that the Fermi surface causes between the calculated wavevectors could be missed, as could a weak one to a uniform strain.", "The Debye temperature is that of a Debye spectrum with the same mean frequency, and can lie far from the usual one, which rests on the sound waves.", "The dispersion's lines are in the reciprocal axes of the conventional cell, and run from Γ up to the wave that doubles the primitive cell. A point with * is interpolated, which is least sure for the lowest branches, and can make a real mode imaginary. On a superlattice under 10 Å across, a low mode with * can be off by half or more, as one was in our test of HfVGe.", "Wavevectors q are in the reciprocal axes of the conventional cell. After ≡ comes the shortest equivalent one."], "values": {"has_imaginary_modes": false, "highest_frequency_cm-1": 783, "optical_frequencies_at_gamma_cm-1": [93, 96, 108, 111, 142, 154, 176, 179, 181, 189, 196, 211, 213, 214, 216, 226, 272, 281, 427, 460, 462, 490, 491, 512, 519, 519, 520, 530, 532, 532, 544, 549, 553, 556, 585, 597, 611, 635, 645, 665, 695, 696, 745, 772, 783], "frequencies_at_zone_boundary_cm-1": {"q = (1, 0, 0) ≡ (0, 1, 0)": [49, 50, 53, 56, 81, 92, 144, 145, 146, 153, 167, 196, 198, 198, 207, 214, 214, 217, 226, 272, 283, 430, 456, 462, 491, 491, 512, 517, 518, 522, 529, 532, 534, 544, 550, 553, 557, 585, 597, 611, 630, 652, 664, 695, 696, 745, 772, 783], "q = (0, 0, 1/2)": [97, 127, 135, 149, 161, 186, 209, 210, 212, 212, 216, 225, 227, 234, 239, 248, 250, 256, 258, 270, 276, 404, 411, 458, 484, 497, 536, 562, 575, 579, 583, 590, 603, 607, 609, 613, 621, 632, 635, 637, 646, 661, 696, 705, 715, 728, 757, 762], "q = (1, 0, 1/2) ≡ (0, 1, 1/2)": [98, 127, 136, 149, 161, 185, 209, 210, 210, 215, 216, 225, 226, 232, 241, 248, 250, 255, 258, 269, 277, 405, 411, 458, 484, 497, 536, 562, 575, 579, 583, 590, 605, 605, 609, 614, 621, 629, 637, 640, 644, 661, 696, 705, 715, 728, 757, 762], "q = (1/2, 1/2, 0)": [141, 141, 144, 155, 168, 184, 201, 209, 221, 223, 224, 227, 232, 246, 246, 260, 261, 274, 274, 281, 296, 422, 423, 546, 546, 558, 558, 567, 568, 571, 573, 576, 594, 601, 602, 631, 637, 645, 653, 658, 659, 684, 686, 704, 729, 729, 749, 749], "q = (1/2, 1/2, 1/2)": [155, 178, 200, 202, 213, 221, 229, 229, 236, 238, 241, 245, 245, 249, 250, 255, 255, 256, 259, 272, 279, 448, 449, 488, 509, 540, 540, 547, 562, 570, 571, 591, 591, 605, 609, 609, 634, 636, 636, 637, 659, 675, 675, 686, 711, 711, 750, 750]}, "dispersion_cm-1": {"(ζ, 0, 0)": {"ζ = 0": [0, 0, 0, 93, 96, 108, 111, 142, 154, 176, 179, 181, 189, 196, 211, 213, 214, 216, 226, 272, 281, 427, 460, 462, 490, 491, 512, 519, 519, 520, 530, 532, 532, 544, 549, 553, 556, 585, 597, 611, 635, 645, 665, 695, 696, 745, 772, 783], "ζ = 1/2": [141, 141, 144, 155, 168, 184, 202, 208, 223, 223, 224, 225, 233, 246, 246, 261, 261, 273, 275, 281, 296, 422, 423, 546, 546, 558, 558, 567, 568, 571, 573, 576, 594, 601, 602, 631, 637, 645, 653, 658, 659, 684, 686, 704, 729, 729, 749, 749], "ζ = 1": [49, 50, 53, 56, 81, 92, 144, 145, 146, 153, 167, 196, 198, 198, 207, 214, 214, 217, 226, 272, 283, 430, 456, 462, 491, 491, 512, 517, 518, 522, 529, 532, 534, 544, 550, 553, 557, 585, 597, 611, 630, 652, 664, 695, 696, 745, 772, 783]}, "(0, ζ, 0)": {"ζ = 0": [0, 0, 0, 93, 96, 108, 111, 142, 154, 176, 179, 181, 189, 196, 211, 213, 214, 216, 226, 272, 281, 427, 460, 462, 490, 491, 512, 519, 519, 520, 530, 532, 532, 544, 549, 553, 556, 585, 597, 611, 635, 645, 665, 695, 696, 745, 772, 783], "ζ = 1/2": [26, 26, 44, 76, 78, 122, 125, 128, 163, 164, 167, 192, 194, 196, 209, 213, 214, 217, 226, 272, 282, 428, 458, 462, 491, 491, 512, 518, 519, 521, 530, 532, 533, 544, 549, 553, 557, 585, 597, 611, 632, 649, 665, 695, 696, 745, 772, 783], "ζ = 1": [49, 50, 53, 56, 81, 92, 144, 145, 146, 153, 167, 196, 198, 198, 207, 214, 214, 217, 226, 272, 283, 430, 456, 462, 491, 491, 512, 517, 518, 522, 529, 532, 534, 544, 550, 553, 557, 585, 597, 611, 630, 652, 664, 695, 696, 745, 772, 783]}, "(0, 0, ζ)": {"ζ = 0": [0, 0, 0, 93, 96, 108, 111, 142, 154, 176, 179, 181, 189, 196, 211, 213, 214, 216, 226, 272, 281, 427, 460, 462, 490, 491, 512, 519, 519, 520, 530, 532, 532, 544, 549, 553, 556, 585, 597, 611, 635, 645, 665, 695, 696, 745, 772, 783], "ζ = 1/4*": [106, 114, 117, 136, 151, 151, 168, 171, 174, 182, 197, 200, 207, 220, 224, 224, 238, 238, 245, 274, 276, 416, 436, 462, 488, 510, 546, 547, 547, 551, 555, 557, 558, 575, 579, 584, 586, 603, 605, 615, 640, 654, 680, 703, 705, 735, 764, 770], "ζ = 1/2": [97, 127, 135, 149, 161, 186, 209, 210, 212, 212, 216, 225, 227, 234, 239, 248, 250, 256, 258, 270, 276, 404, 411, 458, 484, 497, 536, 562, 575, 579, 583, 590, 603, 607, 609, 613, 621, 632, 635, 637, 646, 661, 696, 705, 715, 728, 757, 762]}}, "density_of_states": {"bin_width_cm-1": 40, "percent_of_modes": [0, 0, 2, 5, 9, 15, 12, 0, 0, 0, 4, 1, 4, 9, 13, 9, 5, 6, 5, 2]}, "mean_frequency_cm-1": 429, "mean_frequency_by_element_cm-1": {"Nb": 219, "B": 598, "C": 579}, "debye_temperature_of_the_mean_frequency_K": 822, "widest_gap_cm-1": 108, "branch_groups": [{"branches": 21, "range_cm-1": [0, 296], "kinetic_energy_percent": {"Nb": 97}}, {"branches": 27, "range_cm-1": [404, 783], "kinetic_energy_percent": {"B": 65, "C": 33}}], "zero_point_energy_meV_per_atom": 79.7, "vibrational_free_energy_meV_per_atom": {"50 K": 80, "100 K": 79, "200 K": 73, "298 K": 61, "600 K": -10, "1000 K": -158}, "vibrational_entropy_J_per_K_mol_atoms": {"50 K": 0.4, "100 K": 2.7, "200 K": 9.0, "298 K": 15.0, "600 K": 29.2, "1000 K": 41.1}, "isochoric_heat_capacity_J_per_K_mol_atoms": {"50 K": 1.4, "100 K": 5.8, "200 K": 12.8, "298 K": 17.3, "600 K": 22.5, "1000 K": 24.0}, "isochoric_specific_heat_at_298_K_J_per_g_K": 0.369, "mean_on_site_force_constant_N_per_m": {"Nb": 295, "B": 236, "C": 242}, "rms_displacement_along_one_axis_at_298_K_Å": {"Nb": 0.049, "B": 0.06, "C": 0.058}, "rms_displacement_along_one_axis_at_0_K_Å": {"Nb": 0.03, "B": 0.053, "C": 0.051}, "rms_displacement_by_axis_at_298_K_Å": {"Nb": {"a": 0.048, "b": 0.049, "c": 0.049}, "B": {"a": 0.057, "b": 0.063, "c": 0.06}, "C": {"a": 0.059, "b": 0.057, "c": 0.06}}}, "structure": {"cell": {"a": 3.136, "b": 33.155, "c": 3.246}, "sites": [["Nb", "2a", 0, 0, 0], ["Nb", "4i", 0, 0.1306, 0], ["Nb", "4i", 0, 0.2905, 0], ["Nb", "4j", 0, 0.4323, 0.5], ["B", "4j", 0, 0.1817, 0.5], ["B", "4j", 0, 0.2365, 0.5], ["B", "4j", 0, 0.3477, 0.5], ["C", "2c", 0.5, 0, 0.5], ["C", "4i", 0, 0.066, 0]], "relaxed_in": "r²SCAN", "starting_structure": "a measured one from the Crystallography Open Database"}, "ground_state": {"method": "r²SCAN", "program": "dft", "energy_above_hull_meV_per_atom": 0, "magnetic_order": "none"}, "notes_on_the_results": {"notes": ["The zone's boundary is listed only where a wave doubles the cell. The softest mode there has 85% of its kinetic energy on Nb and 14% on B, and moves the atoms mostly along a."]}, "run_times": {"this_property": ["r²SCAN single point, 157 runs: from 13 s (16 atoms, 480 k-points) to 15 min (128 atoms, 60 k-points) on 16 vCPUs, summing to 8.7 h.", "phonopy, phonon spectrum and thermal properties from given force constants (16 atoms): 2 s on 4 vCPUs (AMD EPYC).", "phonopy, phonon density of states from given force constants (16 atoms): 2 s on 4 vCPUs (AMD EPYC).", "phonopy, phonon dispersion from given force constants (16 atoms): 2 s on 4 vCPUs (AMD EPYC).", "Together these used 139 vCPU-hours."]}}